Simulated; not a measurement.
{"formula": "SbAsSe3", "space_group": "P2_1/m", "property": "spin–orbit splittings at the band edges", "method": {"name": "r²SCAN with spin–orbit coupling", "program": "dft", "known_error": "In our tests on 11 semiconductors with no atom heavier than tellurium, r²SCAN's split-off energies were typically 5% under the measured ones (in Carrier and Wei, arXiv:cond-mat/0403409), while its gaps are usually too narrow, and its spin splittings have had only one test against measurement (Sakano et al., arXiv:1205.3005)."}, "notes": ["The bands, and so the gap, were made self-consistent with spin–orbit coupling, with no atom moved.", "The crystal has an inversion, which with time reversal keeps every level twofold, so no band's spins are split.", "Coordinates of k are in the reciprocal axes of the conventional cell."], "caution": "The crystal's structure or ground state is in some doubt; see the notes after the results.", "values": {"r²SCAN_gap_without_the_coupling_eV": 0.36, "r²SCAN_gap_with_the_coupling_eV": 0.33, "valence_top_at": "near k = (0.33, 0.12, −0.42)", "conduction_bottom_at": "zone-boundary point k = (0.5, 0, 0)", "valence_spin_splitting_meV": 0, "valence_spin_splitting_coefficient_α_eV_Å": 0, "conduction_spin_splitting_meV": 0, "conduction_spin_splitting_coefficient_α_eV_Å": 0}, "structure": {"cell": {"a": 6.014, "b": 3.999, "c": 10.818, "beta": 87.35}, "sites": [["Sb", "2e", 0.2708, 0.25, 0.4328], ["As", "2e", 1.0042, 0.25, 0.8567], ["Se", "2e", 0.625, 0.25, 0.7427], ["Se", "2e", 0.764, 0.25, 1.0446], ["Se", "2e", 0.8611, 0.25, 0.3755]], "relaxed_in": "r²SCAN+rVV10", "starting_structure": "a calculated one from the Alexandria database"}, "ground_state": {"method": "r²SCAN+rVV10", "program": "dft", "energy_above_hull_meV_per_atom": 102, "magnetic_order": "none"}, "notes_on_the_results": {"notes": ["Without the coupling, neither edge is a threefold level that lies clear of the other bands, so no split-off energy is given.", "The remaining notes are on the crystal's structure and ground state.", "The crystal's relaxation moved far from the starting structure.", "Another structure of this formula, one from Alexandria in space group Pnma, lies 88 meV per atom below the crystal.", "In r²SCAN+rVV10, a gap as narrow as this crystal's is often half the real one, or less."]}, "run_times": {"this_property": ["r²SCAN single point, 2 runs (10 atoms): 12 s (40 k-points) and 17 s (144 k-points) on 4 vCPUs (AMD EPYC).", "r²SCAN single point with band energies (10 atoms, 100 k-points, bands at 155 k-points): 12 s on 16 vCPUs (AMD EPYC).", "r²SCAN single point with band energies, 2 runs (10 atoms, 100 k-points): 15 s (bands at 15 k-points) and 20 s (bands at 45 k-points) on 4 vCPUs (AMD EPYC).", "r²SCAN+SOC single point with band energies (10 atoms, 60 k-points, with a search for the band edges over many further k-points): 23 s on 16 vCPUs (AMD EPYC).", "Together these used 14 vCPU-minutes."]}}